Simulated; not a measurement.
{"formula": "La2ZnO4", "space_group": "Pnma", "property": "Seebeck coefficient against doping and temperature", "of": {"carriers": "holes"}, "method": {"name": "Boltzmann equation at a constant relaxation time, on HSE06's bands with spin–orbit coupling, as our own script fitted them to its levels and r²SCAN's", "program": "The DFT code and BoltzTraP2 26.3.1", "known_error": "In our only tests with gaps over 1 eV in r²SCAN, on three oxides and TiCoSb, whose gaps reach 2.2 eV, it fell short of all 14 measured coefficients, typically by a third. Our checks add no k-points between the lines that a note describes, so a value can occasionally be off by several times what they show, above all where many bands cross near an edge, as in a supercell."}, "notes": ["Each mass is that of one parabolic band with as many holes and the same conductivity or Seebeck coefficient.", "The values without an axis are for grains of all orientations side by side.", "While one sign of carrier conducts, the coefficient depends on how the relaxation time changes with energy, and not on its length. The second set of values has scattering in proportion to the density of states, which in doped crystals missed measurements by more, nearly always falling short, and sometimes had the wrong sign.", "Doping only moves the Fermi level in the static crystal's bands, which is crude at 10²¹ per cm³. Phonon drag and polarons are left out, and whether the crystal can be so doped or so heated isn't calculated.", "The remaining notes are on the crystal's structure and ground state.", "The gap in r²SCAN is typically 20 to 30% too narrow, by our tests."], "caution": "Some of these results are doubtful; see the notes after them.", "structure": {"cell": {"a": 11.389, "b": 3.835, "c": 11.044}, "sites": [["La", "4c", 0.0972, 0.25, 0.1935], ["La", "4c", 0.113, 0.25, 0.5931], ["Zn", "4c", 0.1896, 0.25, 0.8838], ["O", "4c", 0.0177, 0.25, 0.3932], ["O", "4c", 0.0339, 0.25, 0.8268], ["O", "4c", 0.2535, 0.25, 0.0368], ["O", "4c", 0.2799, 0.25, 0.7403]], "relaxed_in": "r²SCAN", "starting_structure": "a calculated one from the Materials Project"}, "values": {"net_doping_per_cm3": [1e+18, 1e+19, 1e+20, 1e+21], "seebeck_coefficient_microvolt_per_K": {"300 K": [681, 483, 289, 120], "600 K": [777, 579, 381, 190], "900 K": [825, 626, 428, 233]}, "seebeck_coefficient_with_scattering_by_density_of_states_microvolt_per_K": {"300 K": [608, 410, 215, 43], "600 K": [710, 511, 314, 126], "900 K": [769, 570, 373, 180]}, "seebeck_coefficient_by_axis_microvolt_per_K": {"a": {"300 K": [690, 492, 298, 125], "600 K": [770, 572, 374, 179], "900 K": [807, 609, 410, 212]}, "b": {"300 K": [682, 484, 291, 137], "600 K": [814, 615, 419, 234], "900 K": [875, 677, 479, 286]}, "c": {"300 K": [660, 462, 268, 102], "600 K": [775, 576, 380, 195], "900 K": [834, 636, 438, 246]}}, "conductivity_over_relaxation_time_1e18_per_ohm_m_s": {"300 K": [0.0099, 0.098, 0.95, 7.2], "600 K": [0.0054, 0.054, 0.53, 4.6], "900 K": [0.0036, 0.036, 0.36, 3.3]}, "conductivity_over_relaxation_time_by_axis_1e18_per_ohm_m_s": {"a": {"300 K": [0.018, 0.18, 1.8, 14], "600 K": [0.01, 0.1, 0.99, 8.6], "900 K": [0.0064, 0.064, 0.64, 5.7]}, "b": {"300 K": [0.0032, 0.031, 0.3, 2.3], "600 K": [0.002, 0.02, 0.2, 1.8], "900 K": [0.0017, 0.017, 0.17, 1.6]}, "c": {"300 K": [0.0083, 0.083, 0.78, 5.1], "600 K": [0.0041, 0.041, 0.4, 3.3], "900 K": [0.0028, 0.028, 0.28, 2.5]}}, "fermi_level_below_the_valence_band_top_eV": {"300 K": [-0.14, -0.08, -0.02, 0.06], "600 K": [-0.36, -0.24, -0.12, 0.01], "900 K": [-0.6, -0.42, -0.24, -0.06]}, "conductivity_mass_in_electron_masses": {"300 K": [2.9, 2.9, 3.0, 3.9], "600 K": [5.2, 5.2, 5.3, 6.2], "900 K": [7.7, 7.8, 7.8, 8.6]}, "seebeck_mass_in_electron_masses": {"300 K": [4.3, 4.3, 4.3, 4.5], "600 K": [4.5, 4.5, 4.5, 4.4], "900 K": [4.3, 4.3, 4.3, 4.2]}, "highest_power_factor_over_relaxation_time_1e10_W_per_m_K2_s": {"300 K": 11, "600 K": 17, "900 K": 18}, "doping_at_that_power_factor_per_cm3": {"300 K": 5e+20, "600 K": 1e+21, "900 K": 1e+21}, "seebeck_coefficient_at_that_power_factor_microvolt_per_K": {"300 K": 165, "600 K": 190, "900 K": 233}, "gap_of_these_bands_eV": 4.36}, "ground_state": {"method": "r²SCAN", "program": "dft", "energy_above_hull_meV_per_atom": 37, "magnetic_order": "none"}, "notes_on_the_results": {"notes": ["The bands are r²SCAN's, corrected by a fit to HSE06's own levels at 38 k-points. Near the edges the fit misses a point that is left out of it by about 5 meV, on average.", "The bands have a gap of 4.36 eV, against a gap of 3.29 eV in r²SCAN with spin–orbit coupling. HSE06 places f bands only roughly, so these results would be unreliable if the narrow f bands of La lay near a band edge, which this calculation doesn't tell.", "Within 0.3 eV of their top, the valence bands have maxima at a point near k = (0, 0.26, 0) (2 valleys), at the zone-boundary point k = (0, 0.5, 0.5) (one valley, 0.08 eV lower), at Γ (one valley, 0.10 eV lower), at a point near k = (0, 0.42, 0) (2 valleys, 0.15 eV lower) and further off at other points. Here k is in the reciprocal axes of the conventional cell. Valleys with a barrier of under 15 meV between them count as one. Where two bands cross, the interpolation can make the crossing look like a valley.", "The sums count the calculated bands' states within 1.2 eV of the band edges, with BoltzTraP2's limit on the Fermi function's argument (fd._FD_XMAX) set to 60. For the second set, our script finds the mean squared velocity at each energy in bins of 0.005 meV, on up to eight randomly shifted k-meshes.", "BoltzTraP2 interpolated the bands from 244 k-points that symmetry leaves distinct, and misses further points near the edges by about 2 meV. The crystal's lattice planes lie up to 11.4 Å apart, so each k-point near a band edge was put on a line of 12 across the zone, at right angles to those planes. As a check, the sums were repeated with lines of half as many, and with a Fourier series that is smoother from one line to the next, each time with other random shifts. That changes the given tables of Seebeck coefficients and conductivities by 2% or less, with a coefficient's size taken as at least 86 μV/K and at most 500.", "The highest power factor is sought among the dopings of 10¹⁷ to 10²¹ per cm³ that give the coefficient the carriers' own sign, and leave the Fermi level within 0.5 eV of the gap. At 600 and 900 K it is still rising at one of those limits."]}, "run_times": {"this_property": ["r²SCAN+SOC single point with band energies, 6 runs (28 atoms, 20 k-points): from 27 s (bands at 8 k-points) to 82 s (bands at 46 k-points) on 16 vCPUs (AMD EPYC), summing to 5.1 min.", "Gaussian-process model of a hybrid's correction to the bands, 3 runs: 1 to 2 s each on 4 vCPUs (AMD EPYC), summing to 4 s.", "HSE06+SOC single point with band energies, 5 runs (28 atoms, 12 k-points, bands at 6 k-points, light settings): 1.9 to 2.1 min each on 32 vCPUs (AMD EPYC), summing to 10 min.", "r²SCAN+SOC single point with band energies, 3 runs (28 atoms, 20 k-points): from 73 s (bands at 50 k-points) to 3.4 min (bands at 51 k-points) on 16 vCPUs (Intel Xeon), summing to 6.2 min.", "BoltzTraP2, band interpolation and Boltzmann transport, 3 runs (28 atoms, 28 bands): from 18 s (136 irreducible k-points) to 22 s (244 irreducible k-points) on 4 vCPUs (Intel Xeon), summing to 60 s.", "BoltzTraP2, band interpolation and search for valleys (28 atoms, 28 bands, 98 irreducible k-points): 2 s on 4 vCPUs (Intel Xeon).", "Together these used 8.5 vCPU-hours."]}}